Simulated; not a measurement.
{"formula": "Zr3Ni2AuZn3", "space_group": "P-62m", "property": "relaxed structure and formation energy", "method": {"name": "r²SCAN", "program": "our DFT code", "known_error": "On alloys and other crystals with few anions or none in our tests, it missed measured formation enthalpies by 0.05 eV per atom and volumes by 1.5% on average. Its competing phases and elements may have used any of our builds. Put on one zero, their energies agreed within 0.13 meV per atom in nine of ten, but about one magnetic run in fifty ended in another state."}, "notes": ["A learned potential took the relaxation's first steps, and DFT finished it. No distortion of lower symmetry was looked for, except any that an order of spins or orbitals brings, so the crystal may be unstable against one.", "The values with spin–orbit coupling rest on a further run, with no atom moved. All the others leave it out. In our tests on six compounds, our DFT code and VASP differed by 0.01 eV per atom on average in the coupling's effect on the formation energy.", "The hull is built from a list of measured and predicted phases of these elements, in the same method. Most of those were relaxed by a learned potential and then loosely by DFT, which in a few left the potential's cell as it was.", "In our tests the cohesive energies of 22 transition metals missed by 0.4 eV per atom on average, and a compound carries its elements' errors in proportion.", "The states at the Fermi level are averaged over about 0.1 eV.", "The formation energy is relative to ω-Zr (lower in r²SCAN than its usual form), ferromagnetic fcc Ni, fcc Au and hcp Zn.", "Our list of phases has no other structure of this formula, so none was compared."], "values": {"formation_energy_eV_per_atom": -0.477, "energy_above_hull_meV_per_atom": 0, "cohesive_energy_eV_per_atom": 4.28, "band_gap_eV": 0.0, "states_at_fermi_level_per_eV_per_atom": 0.57, "unenhanced_sommerfeld_coefficient_mJ_per_K2_per_mol_of_atoms": 1.35, "density_g_per_cm3": 8.85, "volume_Å3_per_atom": 16.35, "magnetic_order": "none", "formation_energy_with_spin_orbit_eV_per_atom": -0.488, "band_gap_with_spin_orbit_eV": 0.0, "states_at_fermi_level_with_spin_orbit_per_eV_per_atom": 0.57, "dimensions_of_bonding": 3, "is_polar": false, "nearest_neighbours_Å": {"Ni–Zn": 2.56, "Au–Zn": 2.6, "Zr–Ni": 2.73}, "neighbours": {"Zr": "4 Ni at 2.73 Å, 6 Zn (2 at 2.79 and 4 at 3.07 Å), 1 Au at 2.88 Å and 2 Zr at 3.44 Å", "Ni": "3 Zn at 2.56 Å and 6 Zr at 2.73 Å", "Au": "6 Zn at 2.60 Å and 3 Zr at 2.88 Å", "Zn": "2 Ni at 2.56 Å, 2 Au at 2.60 Å and 6 Zr (2 at 2.79 and 4 at 3.07 Å)"}, "shortest_distances_of_other_pairs_Å": {"Zn–Zn": 3.38, "Ni–Ni": 3.44, "Au–Au": 3.44}, "lowest_mixture_of_other_formulas": [{"formula": "ZrNiZn", "space_group": "P-62m", "share_of_atoms": 0.667, "formation_energy_eV_per_atom": -0.448, "structure_is_from": "OQMD"}, {"formula": "ZrAuZn", "space_group": "P6_3/mmc", "share_of_atoms": 0.333, "formation_energy_eV_per_atom": -0.536, "structure_is_from": "Alexandria"}], "energy_above_that_mixture_meV_per_atom": 0}, "structure": {"cell": {"a": 7.031, "c": 3.437}, "sites": [["Zr", "3f", 0.4091, 0, 0], ["Ni", "2d", "1/3", "2/3", 0.5], ["Au", "1a", 0, 0, 0], ["Zn", "3g", 0.722, 0, 0.5]], "relaxed_in": "r²SCAN", "before_relaxation": {"source": "a calculated one from the Open Quantum Materials Database", "space_group": "P-62m", "cell": {"a": 7.099, "c": 3.447}, "sites": [["Zr", "3f", 0.408, 0, 0], ["Ni", "2d", "1/3", "2/3", 0.5], ["Au", "1a", 0, 0, 0], ["Zn", "3g", 0.7209, 0, 0.5]]}}, "notes_on_the_results": {"notes": ["The relaxed crystal is itself among the listed phases, one from OQMD.", "No lower state came from starting with parallel or opposed spins."]}, "run_times": {"relaxation_and_ground_state": ["The learned potential PET-OMat, first guess at the structure, which DFT may not use (9 atoms): 7 s on 4 vCPUs (AMD EPYC).", "Our DFT code, r²SCAN single point, 9 runs: from 9 s (9 atoms, 250 k-points, light settings) to 31 s (9 atoms, 250 k-points, spin-polarised, light settings) on 4 vCPUs (AMD EPYC), summing to 2.8 min.", "Our DFT code, r²SCAN single point, 3 runs (18 atoms, 180 k-points, spin-polarised, light settings): 23 to 45 s each on 16 vCPUs (AMD EPYC), summing to 95 s.", "Our DFT code, r²SCAN relaxation (9 atoms, 297 k-points, 5 steps): 21 s on 4 vCPUs (AMD EPYC).", "Our DFT code, r²SCAN single point with band energies (9 atoms, 432 k-points, bands at 158 k-points): 15 s on 16 vCPUs (AMD EPYC).", "Our DFT code, r²SCAN single point with density of states (9 atoms, 144 k-points, 1,152-point k-mesh for the density of states): 17 s on 4 vCPUs (AMD EPYC).", "Our DFT code, r²SCAN+SOC single point with density of states (9 atoms, 144 k-points, 1,152-point k-mesh for the density of states): 22 s on 16 vCPUs (AMD EPYC).", "Together these used 49 vCPU-minutes."]}}